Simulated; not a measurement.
{"formula": "PbBr2", "space_group": "Pnma", "property": "surface energy and band edges", "of": {"face": "(1 0 0)", "termination": "Br, with Pb at 0.99 Å and Br at 2.73 Å beneath it as cut"}, "method": {"name": "r²SCAN+rVV10 on a slab, with HSE06 for the band edges that are marked so", "program": "dft", "known_error": "In our tests on ten faces, ionisation energies were on average 0.4 eV off in HSE06 and 0.8 in r²SCAN, and up to 1.1 and 1.7 too low (MgO), and seven faces' affinities 0.3 and 0.4 eV off on average, and up to 0.9 and 1.2; the surface energy is untested."}, "notes": ["The band edges are the crystal's own, and leave out the face's states in the gap.", "The cut isn't flat, but goes round some atoms.", "The cut breaks 13.3 Pb–Br (3.26 Å) bonds per nm², for the two new faces together.", "The slab is bare and stoichiometric. A learned potential (PET-OMat) chose its cut and starting positions, from which r²SCAN+rVV10 relaxed it, with its middle held. A reconstruction may have been missed.", "The remaining notes are on the crystal's structure and ground state.", "Without spin–orbit coupling, the gap in r²SCAN+rVV10 of a halide of Tl or Pb is typically about 10% too narrow.", "With spin–orbit coupling a gap in r²SCAN+rVV10 is usually too narrow, so it needn't be nearer the real one than the gap without."], "structure": {"cell": {"a": 8.005, "b": 4.725, "c": 9.581}, "sites": [["Pb", "4c", 0.2344, 0.25, 0.0896], ["Br", "4c", 0.0172, 0.25, 0.8384], ["Br", "4c", 0.1419, 0.25, 0.4206]], "relaxed_in": "r²SCAN+rVV10", "starting_structure": "a calculated one from the Materials Project", "slab": {"atoms": 36, "thickness_A": 24.0, "surface_cell": {"a": 4.72, "b": 9.58, "gamma": 90.0}}}, "values": {"surface_energy_J_per_m2": 0.33, "ionisation_energy_eV": 7.22, "electron_affinity_eV": 3.68, "ionisation_energy_hse06_eV": 7.58, "electron_affinity_hse06_eV": 3.53, "gap_at_face_eV": 3.28, "empty_surface_states_below_conduction_bottom_eV": 0.26, "tensile_surface_stress_averaged_over_directions_N_per_m": 0.8, "outer_atoms_move_out_from_slab_middle_A": {"Br": 0.32}}, "ground_state": {"method": "r²SCAN+rVV10", "program": "dft", "energy_above_hull_meV_per_atom": 0, "magnetic_order": "none"}, "notes_on_the_results": {"notes": ["The values leave out spin–orbit coupling, which takes the crystal's gap from 3.54 to 2.89 eV, and can move both band edges.", "Another cut of this face gives 0.39 J/m²."]}, "run_times": {"this_property": ["The learned potential PET-OMat, first guess at the structure, which DFT may not use (12 atoms): 21 s on 4 vCPUs (AMD EPYC).", "The learned potential PET-OMat, screening and relaxations of candidate slabs, 3 runs (at most 128 atoms): from 61 s (1 face) to 7.5 min (13 faces) on 16 vCPUs (AMD EPYC), summing to 9.6 min.", "r²SCAN+rVV10 relaxation in a fixed cell, 8 runs (8 k-points, cell with vacuum): from 13 s (24 atoms, 6 steps) to 53 s (24 atoms, 13 steps) on 16 vCPUs, summing to 4.4 min.", "r²SCAN+rVV10 single point, 7 runs (cell with vacuum): from 7 s (24 atoms, 10 k-points) to 34 s (36 atoms, 15 k-points) on 16 vCPUs, summing to 1.9 min.", "r²SCAN+rVV10 single point, 8 runs: from 9 s (12 atoms, 45 k-points) to 86 s (24 atoms, 15 k-points, cell with vacuum) on 4 vCPUs (Intel Xeon), summing to 3.2 min.", "r²SCAN+rVV10 single point with band energies, 4 runs (36 atoms, cell with vacuum): from 19 s (15 k-points, bands at 18 k-points) to 43 s (15 k-points, bands at 22 k-points) on 16 vCPUs, summing to 2.1 min.", "r²SCAN+rVV10 single point with band energies, 2 runs (12 atoms, bands at 1 k-point): 16 s (16 k-points) and 19 s (45 k-points) on 4 vCPUs (Intel Xeon).", "HSE06 single point with band energies (12 atoms, 16 k-points, bands at 7 k-points): 25 s on 16 vCPUs (Intel Xeon).", "HSE06 single point, 4 runs (24 atoms, cell with vacuum): from 31 s (3 k-points) to 1.7 min (6 k-points) on 16 vCPUs, summing to 3.8 min.", "Together these used 6.2 vCPU-hours.", "These runs were for 4 cuts of its faces together."]}}